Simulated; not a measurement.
{"series": "Guests put into the same voids of amorphous WN, in which only the guest changes", "guest": "In", "host": "amorphous WN", "what": "One extra In atom, put in turn into each cell's roomiest void and the roomiest that lies 4.5 Å or more from that, and the lowest way that was found out of the place in which it comes to rest. That can be the site of a host atom, which it has pushed away. These are single hops, often uphill or with neighbours moving too, and not a path across the film.", "method": "Plane-wave PAW DFT in our DFT code, in neutral cells at the host's own lattice, with a Gaussian smearing of 0.1 eV and no vibrational terms. r²SCAN relaxed the atoms to about 0.025 eV/Å, and ran climbing-image elastic bands to 0.06, at the one k-point (¼, ¼, ¼) and without the program's default test that a top has only one unstable direction. Its energies are single points with a search for lower electronic states, on a shifted 2×2×2 mesh, with a smooth cutoff centred on 510 eV, and are extrapolated to no smearing. PBEsol and RPBE have the same structures, scaled to the host's volume in that functional, with no relaxation or search of their own, so a very low barrier can come out negative. They start from r²SCAN's state, or for a foreign guest from V to Ni afresh, with a moment on it.", "search": "The learned potential PET-MAD-S 1.6 let the guest fall, up to six times, to any lower state that it found within 2 Å or behind a barrier under 0.3 eV. It then pulled it in up to 16 directions until it rested in a well 2 Å or more away, and relaxed up to six of those paths. r²SCAN ran up to four of the lowest. From r²SCAN's start, another learned potential then made bands to up to 32 points around the guest, and r²SCAN ran up to three of the lowest. Where r²SCAN met a lower start, both searches proposed again from there, for up to six rounds in all. r²SCAN's lowest band from the last start that moves the guest 1.8 Å or more is given, with any that ends in a well preferred. In 2 of the voids a like guest's result pointed to a much lower path or site, so its path, or its whole structure with this guest in its place, was tried too, with more rounds from any lower start. ", "definitions": "The solution energy is the cell's with the guest, less the host's and that of an atom of the guest's element. Where the host relaxed to a lower state once the guest was taken out, that state is the reference (host_settled_by_eV). The barrier is the path's top over its start, and the top over the element is the sum of those two. Any settling of the glass along the path counts in its top and end. Where the guest's resting place includes the chief moves of a still lower state, which the same cell reached once a guest was taken out in another run, that one is the reference (host_settled_in_another_run_by_eV). An element's reference is its crystal, relaxed in each functional: body-centred tetragonal In. A rate is (kT/h) exp(−barrier/kT), with that prefactor assumed, for a guest that is already at the start. It ignores the hop back, and so is no rate of diffusion. Neighbours lie within 0.45 Å of the sum of the two covalent radii. Charges and volumes are Bader's, and are null where the program warned of unstable basins at or beside the guest, and for Be, whose charges proved erratic. Moments are Hirshfeld's, and in a host that is otherwise no magnet a small one on the cell alone may be an artefact. atoms_near lists those within 3.6 Å of the guest, by their x, y and z from it in Å. band is at the one k-point, and gives each image's distance of the guest from its start in Å, and its energy in eV. Of the other bands, an unfinished one was usually stopped as too high, so its top is no saddle, and one to no well ends under 0.05 eV below its top. band's_warnings are the program's own codes. estimated_change_at_a_relaxed_volume_eV comes from the pressures and the bulk modulus, and isn't included in any value.", "lab_check": "This missed its check. It rests on three loose measurements of Cu's activation energy, with a mark of 25% on average. The last probably includes the energy of solution, and our mean top over the element is 58% under it. We found no value that we could use for amorphous Ta–N, Ta–Si–N, Ti–Si–N, W–N or a carbide. In 32 scored cases in metallic glasses the same barrier was on average 53% off, and too low in all. So these single hops' barriers and rates shouldn't be taken for those of long-range diffusion. No solution energy was checked.", "known_errors": "Sites differ, so in nitrides and carbides a case's mean solution energy has a standard error of about 0.24 eV (34% of its typical size), and its mean barrier one of 0.23 eV (18%). In other hosts those are 0.16 eV (26%) and 0.18 eV (16%). A missed path leaves a barrier too high, and a missed site leaves a solution energy too high and usually its barrier too low. A settling of the glass that no run exposed counts as binding, and leaves a solution energy too low. The later rounds of the search lowered the first round's top by over 0.1 eV in 161 of 791 voids. In 5% of hops the motion across the top is chiefly the host's, so the barrier of the guest's own step may differ. In 15 cases, a search twice as hard from another seed moved 90 solution energies by a mean of 0.24 eV (31% of their mean size): 22 down and 14 up by over 0.1 eV, and at worst by 2.0. It moved 88 barriers by a mean of 0.29 eV (22% of their mean size): 22 down and 24 up by over 0.1 eV, and at worst by 2.5. It moved those 15 cases' mean barriers by a mean of 0.16 eV (12% of their mean size). Going from the one k-point to the mesh moved 1309 barriers of voids and vacancies by a mean of 0.05 eV (5% of their mean size), and a 3×3×3 mesh then moved 16 voids' barriers by a mean of 0.02 eV (1% of their mean size). VASP's r²SCAN, on the same structures, differed from 23 barriers by a mean of 0.005 eV (0.5% of their mean size). The test of a top's order left 13 voids' barriers unchanged, 12 of them in metallic glasses. Three more, in trial cells of nitrides, gave no comparison, as the repeat found a lower start. No larger cell was tried.", "the_host": {"cells": "3 periodic cells with no surface, chosen from four or five for a low energy and no strong Bragg peak, though so small a cell can be partly ordered or demixed. Learned potentials quenched them from the melt (NEP89, under 1 GPa, at about 200 and 500 K/ps; PET-MAD-S 1.6 at about 300 K/ps), with springs to keep hot anions from pairing. The learned PET-MAD-S 1.6 annealed each briefly and kept whichever of 360 or more local disturbances, swaps of unlike atoms among them, lowered it, and r²SCAN relaxed it to about zero stress. Such a glass can still settle further, and a deposited film can be more porous, less pure or crystalline.", "atoms_in_a_cell": {"N": 56, "W": 56}, "in_r²SCAN_without_spin": {"density_g_cm3": 14.01, "one_cell's_rough_bulk_modulus_GPa": 280, "states_at_the_Fermi_level_per_eV_and_atom": 0.3, "mean_Bader_charges_e": {"N": -1.47, "W": 1.47}}}, "over_the_voids": {"solution_energy_eV": {"count": 6, "mean": {"r²SCAN": 1.93, "PBEsol": 1.59, "RPBE": 2.17}, "r²SCAN's_range": [1.31, 2.61], "r²SCAN's_standard_error": 0.22, "methods'_agreement_beyond_0.05_eV": {"on_each_member's_sign": {"agree": 6, "disagree": 0}, "on_each_pair's_order": {"agree": 12, "disagree": 1, "too_close_to_tell": 2}}}, "barrier_eV": {"count": 6, "mean": {"r²SCAN": 1.78, "PBEsol": 1.77, "RPBE": 1.63}, "r²SCAN's_range": [1.09, 3.7], "r²SCAN's_standard_error": 0.4, "methods'_agreement_beyond_0.05_eV": {"on_each_member's_sign": {"agree": 6, "disagree": 0}, "on_each_pair's_order": {"agree": 9, "disagree": 4, "too_close_to_tell": 2}}}, "top_over_the_element_eV": {"count": 6, "mean": {"r²SCAN": 3.71, "PBEsol": 3.37, "RPBE": 3.8}, "r²SCAN's_range": [2.71, 6.14], "r²SCAN's_standard_error": 0.5, "methods'_agreement_beyond_0.05_eV": {"on_each_member's_sign": {"agree": 6, "disagree": 0}, "on_each_pair's_order": {"agree": 11, "disagree": 3, "too_close_to_tell": 1}}}}, "voids": [{"cell": 1, "solution_energy_eV": {"r²SCAN": 2.44, "PBEsol": 2.13, "RPBE": 2.8}, "barrier_eV": {"r²SCAN": 3.7, "PBEsol": 3.88, "RPBE": 3.69}, "top_over_the_element_eV": {"r²SCAN": 6.14, "PBEsol": 6.01, "RPBE": 6.49}, "end_over_start_eV": {"r²SCAN": 3.19, "PBEsol": 3.34, "RPBE": 3.18}, "barrier_in_VASP_on_the_same_structures_eV": {"r²SCAN": 3.69}, "log10_of_the_hop's_rate_per_s": {"100 °C": {"r²SCAN": -37.1, "PBEsol": -39.5, "RPBE": -37.0, "spread": 2.5}, "400 °C": {"r²SCAN": -14.6, "PBEsol": -15.9, "RPBE": -14.5, "spread": 1.4}}, "in_r²SCAN": {"start's_distance_from_the_void_Å": 0.5, "at_the_start": {"neighbours": {"N": {"count": 1, "shortest_Å": 2.33, "mean_Å": 2.33}, "W": {"count": 9, "shortest_Å": 2.86, "mean_Å": 3.11}}, "charge_e": 0.44, "volume_Å³": 18.3, "moment_μB": 0.0, "atoms_near": "N -1.70 -1.29 0.96; N 1.14 2.37 -0.81; N -1.63 -1.32 -1.94; W 0.26 -0.87 -2.71; W -0.51 2.79 0.42; W 2.23 0.78 -1.67; W -0.15 1.22 2.63; N -1.96 1.65 1.53; W -0.33 -2.62 1.44; N 2.00 -1.30 -1.86; W -2.03 0.77 -2.40; W 2.73 -0.57 1.78; N 1.37 -2.03 2.35; N 3.35 0.59 0.13; W 2.47 2.21 1.01; W -3.12 -1.47 -0.36; N 0.03 -3.55 -0.08; N -1.06 -0.54 3.36; W -3.17 1.62 -0.06"}, "host_atoms_displaced_over_1_Å_at_the_start": {"N": 2}, "rise_in_the_cell's_pressure_on_insertion_GPa": 2.72, "estimated_change_at_a_relaxed_volume_eV": {"solution_energy": -0.1, "barrier": -0.09}, "at_the_top": {"neighbours": {"N": {"count": 4, "shortest_Å": 2.09, "mean_Å": 2.25}, "W": {"count": 6, "shortest_Å": 2.77, "mean_Å": 3.08}}, "charge_e": 1.32, "volume_Å³": 14.5, "moment_μB": 0.0, "atoms_near": "N 0.66 -1.03 1.69; N 1.71 1.28 -0.70; N 0.40 -0.30 -2.24; N -1.58 1.35 -1.11; N -1.76 1.07 1.63; W -1.94 -1.55 -1.23; W -0.28 0.46 2.78; W 0.14 1.78 -2.22; W 0.90 -2.28 -2.19; W -3.16 1.02 0.44; W 1.47 -2.66 1.46; N 2.22 -2.67 -0.55; W 3.54 0.33 -0.31"}, "moving_most_across_the_top": "N, 2.3 Å from the guest", "at_the_end": {"neighbours": {"N": {"count": 4, "shortest_Å": 2.1, "mean_Å": 2.31}, "W": {"count": 6, "shortest_Å": 2.73, "mean_Å": 3.01}}, "charge_e": 1.17, "volume_Å³": 14.8, "moment_μB": 0.0}, "jump_Å": 2.84, "neighbours_left_behind": 8, "other_atoms_that_moved_over_1_Å": ["N 1.2", "N 1.2"], "band": [[0.0, 0.0], [0.0, -0.03], [0.1, 0.37], [0.9, 1.17], [1.4, 2.07], [1.9, 2.89], [2.3, 3.25], [2.6, 3.75], [2.7, 3.42], [2.8, 3.26]], "proposed_paths_that_gave_no_band": 2, "moved_with_spin": false, "rise_in_the_cell's_pressure_from_start_to_top_GPa": 1.0}}, {"cell": 1, "doubts": ["Some of these results are doubtful; see the notes after them."], "solution_energy_eV": {"r²SCAN": 2.61, "PBEsol": 2.13, "RPBE": 2.8}, "barrier_eV": {"r²SCAN": 1.09, "PBEsol": 1.06, "RPBE": 1.01}, "top_over_the_element_eV": {"r²SCAN": 3.7, "PBEsol": 3.19, "RPBE": 3.81}, "end_over_start_eV": {"r²SCAN": 0.56, "PBEsol": 0.55, "RPBE": 0.63}, "log10_of_the_hop's_rate_per_s": {"100 °C": {"r²SCAN": -1.9, "PBEsol": -1.4, "RPBE": -0.8, "spread": 1.1}, "400 °C": {"r²SCAN": 5.0, "PBEsol": 5.2, "RPBE": 5.6, "spread": 0.6}}, "host_settled_by_eV": {"r²SCAN": 0.36}, "in_r²SCAN": {"start's_distance_from_the_void_Å": 0.3, "at_the_start": {"neighbours": {"N": {"count": 2, "shortest_Å": 2.08, "mean_Å": 2.14}, "W": {"count": 9, "shortest_Å": 2.66, "mean_Å": 2.98}}, "charge_e": 0.92, "volume_Å³": 13.4, "moment_μB": 0.0, "atoms_near": "N -1.83 0.63 -0.76; N 1.01 1.91 -0.44; N -0.10 -2.13 -1.50; W 1.11 -0.87 2.26; N 2.47 -0.65 0.78; W 1.92 -1.72 -0.85; W -2.09 -1.44 -1.31; N 0.05 -2.39 1.58; N 1.08 1.25 2.38; W -0.76 2.29 -1.66; W -1.76 -1.61 1.83; N 0.11 0.86 -2.88; W -2.10 2.00 0.86; W 0.32 2.91 1.20; W 3.03 1.04 -0.22; W 1.77 0.05 -2.71; N -2.50 0.40 2.24; N -3.16 -1.41 0.44; W -0.77 0.72 3.37; W -0.46 -3.52 -0.01"}, "host_atoms_displaced_over_1_Å_at_the_start": {"N": 1}, "rise_in_the_cell's_pressure_on_insertion_GPa": 2.19, "estimated_change_at_a_relaxed_volume_eV": {"solution_energy": -0.1, "barrier": -0.05}, "at_the_top": {"neighbours": {"N": {"count": 3, "shortest_Å": 2.17, "mean_Å": 2.21}, "W": {"count": 5, "shortest_Å": 2.64, "mean_Å": 2.9}}, "charge_e": 1.17, "volume_Å³": 14.3, "moment_μB": 0.0, "atoms_near": "N -0.88 -1.98 -0.10; N -1.79 1.06 0.66; N 0.25 1.49 -1.70; W 2.34 -1.20 0.29; W 2.09 0.72 -1.55; N 0.88 2.45 0.74; W -2.56 -0.98 0.14; N 2.08 0.05 1.88; N -2.32 -0.02 -1.80; W -0.82 2.80 -0.36; N -0.26 -1.77 2.69; W 2.85 1.70 0.99; N 1.95 -2.78 -0.88; W 0.93 -0.34 3.40; W -1.15 1.21 -3.13; N -0.44 -2.08 -2.90"}, "moving_most_across_the_top": "the guest", "at_the_end": {"neighbours": {"N": {"count": 5, "shortest_Å": 2.12, "mean_Å": 2.28}, "W": {"count": 7, "shortest_Å": 2.74, "mean_Å": 3.02}}, "charge_e": 1.37, "volume_Å³": 12.9, "moment_μB": 0.0}, "jump_Å": 2.78, "neighbours_left_behind": 7, "other_atoms_that_moved_over_1_Å": ["N 1.1", "W 1.1"], "band": [[0.0, 0.0], [0.3, 0.31], [0.6, 0.33], [0.6, 0.18], [0.6, 0.4], [0.8, 0.76], [1.3, 1.1], [2.0, 0.86], [2.8, 0.61]], "other_bands'_tops_eV": ["1.58", "1.82", "2.02 (unfinished)", "2.67 (unfinished)"], "moved_with_spin": false, "rise_in_the_cell's_pressure_from_start_to_top_GPa": 0.62}, "notes_on_the_results": {"doubts": ["The host settled by 0.4 eV around this guest, so its cell is no longer quite the one that other guests met."]}}, {"cell": 2, "solution_energy_eV": {"r²SCAN": 1.95, "PBEsol": 1.59, "RPBE": 2.35}, "barrier_eV": {"r²SCAN": 1.39, "PBEsol": 1.11, "RPBE": 0.99}, "top_over_the_element_eV": {"r²SCAN": 3.34, "PBEsol": 2.7, "RPBE": 3.34}, "end_over_start_eV": {"r²SCAN": 1.27, "PBEsol": 1.06, "RPBE": 0.91}, "log10_of_the_hop's_rate_per_s": {"100 °C": {"r²SCAN": -5.8, "PBEsol": -2.1, "RPBE": -0.5, "spread": 5.3}, "400 °C": {"r²SCAN": 2.8, "PBEsol": 4.8, "RPBE": 5.7, "spread": 2.9}}, "host_settled_in_another_run_by_eV": {"r²SCAN": 0.57}, "in_r²SCAN": {"start's_distance_from_the_void_Å": 1.6, "at_the_start": {"neighbours": {"N": {"count": 3, "shortest_Å": 2.16, "mean_Å": 2.35}, "W": {"count": 6, "shortest_Å": 2.69, "mean_Å": 3.12}}, "charge_e": 1.11, "volume_Å³": 16.3, "moment_μB": 0.0, "atoms_near": "N 1.68 -1.25 -0.53; N -1.04 -2.07 -0.72; N -0.49 2.24 0.89; N 1.45 1.51 -1.58; W -1.86 0.91 1.71; N -1.42 0.95 -2.13; W 0.49 -2.84 0.38; W -2.09 -0.94 -2.11; N 0.71 -2.05 2.24; N -3.14 0.09 0.63; W 0.91 3.08 -0.39; N -1.47 -0.51 2.89; W 0.22 0.85 -3.25; W 2.72 0.02 -2.02; N 0.97 0.98 3.18; N -0.18 -1.37 -3.18"}, "host_atoms_displaced_over_1_Å_at_the_start": {"N": 1}, "rise_in_the_cell's_pressure_on_insertion_GPa": 1.53, "estimated_change_at_a_relaxed_volume_eV": {"solution_energy": -0.06, "barrier": -0.03}, "at_the_top": {"neighbours": {"N": {"count": 3, "shortest_Å": 2.15, "mean_Å": 2.26}, "W": {"count": 6, "shortest_Å": 2.65, "mean_Å": 3.06}}, "charge_e": 1.12, "volume_Å³": 16.8, "moment_μB": 0.0, "atoms_near": "N 0.98 1.41 1.31; N 0.01 0.12 -2.24; N -1.91 -0.92 1.09; W -0.59 -1.82 -1.83; W -0.58 0.30 2.63; N -1.70 1.57 1.49; N 0.37 -2.88 -0.34; W -0.25 2.19 -2.21; W -0.25 3.08 0.77; N -2.47 -0.82 -1.84; W 2.29 2.27 -0.06; N 2.91 0.73 -1.20; N -2.32 1.86 -1.62; W 1.78 0.10 -2.97; N 0.01 -1.37 3.21; W -3.12 -1.57 -0.17"}, "moving_most_across_the_top": "the guest", "at_the_end": {"neighbours": {"N": {"count": 4, "shortest_Å": 2.2, "mean_Å": 2.27}, "W": {"count": 7, "shortest_Å": 2.74, "mean_Å": 3.05}}, "charge_e": 1.26, "volume_Å³": 14.5, "moment_μB": 0.0}, "jump_Å": 2.33, "neighbours_left_behind": 5, "other_atoms_that_moved_over_1_Å": [], "band": [[0.0, 0.0], [0.1, -0.01], [0.1, 0.08], [0.2, 0.31], [0.8, 0.93], [1.7, 1.39], [2.3, 1.32]], "band's_warnings": ["neb_end_point"], "other_bands'_tops_eV": ["2.02", "2.12", "2.99"], "proposed_paths_that_gave_no_band": 1, "moved_with_spin": false, "rise_in_the_cell's_pressure_from_start_to_top_GPa": 0.44}}, {"cell": 2, "doubts": ["Some of these results are doubtful; see the notes after them."], "solution_energy_eV": {"r²SCAN": 1.91, "PBEsol": 1.41, "RPBE": 2.38}, "barrier_eV": {"r²SCAN": 1.15, "PBEsol": 1.28, "RPBE": 0.88}, "top_over_the_element_eV": {"r²SCAN": 3.07, "PBEsol": 2.69, "RPBE": 3.27}, "end_over_start_eV": {"r²SCAN": 0.81, "PBEsol": 1.24, "RPBE": 0.57}, "log10_of_the_hop's_rate_per_s": {"100 °C": {"r²SCAN": -2.7, "PBEsol": -4.4, "RPBE": 1.0, "spread": 5.4}, "400 °C": {"r²SCAN": 4.5, "PBEsol": 3.6, "RPBE": 6.5, "spread": 2.9}}, "host_settled_by_eV": {"r²SCAN": 0.57}, "in_r²SCAN": {"start's_distance_from_the_void_Å": 0.8, "at_the_start": {"neighbours": {"N": {"count": 3, "shortest_Å": 2.24, "mean_Å": 2.26}, "W": {"count": 8, "shortest_Å": 2.79, "mean_Å": 3.0}}, "charge_e": 0.81, "volume_Å³": 15.1, "moment_μB": 0.0, "atoms_near": "N -0.32 2.16 0.49; N -0.51 0.12 -2.20; N 0.83 -1.97 -0.80; W -1.91 1.53 1.34; W 2.59 -1.06 -0.12; W -2.26 -1.62 0.39; W 0.47 -2.58 1.21; W 1.76 2.31 0.40; N -2.17 -0.42 2.15; N -3.05 0.51 -0.11; N 1.75 1.32 2.21; N 2.95 0.90 -0.45; W 1.38 -0.62 2.80; N -2.12 -1.78 -1.61; N 1.08 2.59 -1.64; W -0.19 -1.91 -2.68; W 0.94 1.06 -2.98"}, "host_atoms_displaced_over_1_Å_at_the_start": {}, "rise_in_the_cell's_pressure_on_insertion_GPa": 0.75, "estimated_change_at_a_relaxed_volume_eV": {"solution_energy": -0.02, "barrier": -0.18}, "at_the_top": {"neighbours": {"N": {"count": 3, "shortest_Å": 2.26, "mean_Å": 2.39}, "W": {"count": 7, "shortest_Å": 2.7, "mean_Å": 3.03}}, "charge_e": 0.88, "volume_Å³": 16.0, "moment_μB": 0.0, "atoms_near": "N 0.68 -1.21 -1.78; N -0.61 2.04 -0.96; N -2.50 0.12 0.56; N 1.38 2.03 0.88; W 1.13 0.38 2.43; W -1.84 -1.65 1.45; W -0.56 -2.66 -0.92; W 2.42 -0.20 -1.78; N -0.63 0.99 2.89; N 2.80 -0.22 1.39; W -2.80 -1.04 -1.15; W -2.46 2.05 -0.45; W 1.13 2.96 -0.89; N 2.32 1.69 -1.77; W -0.61 -1.09 -3.36"}, "moving_most_across_the_top": "N, 4.5 Å from the guest", "at_the_end": {"neighbours": {"N": {"count": 1, "shortest_Å": 2.43, "mean_Å": 2.43}, "W": {"count": 7, "shortest_Å": 2.64, "mean_Å": 2.87}}, "charge_e": 0.24, "volume_Å³": 18.3, "moment_μB": 0.0}, "jump_Å": 2.69, "neighbours_left_behind": 7, "other_atoms_that_moved_over_1_Å": ["N 1.6", "W 1.4", "W 1.3"], "band": [[0.0, 0.0], [0.1, 0.66], [0.3, 0.83], [1.1, 0.73], [1.4, 0.34], [1.6, 0.51], [1.5, 0.54], [1.6, 1.1], [1.9, 0.65], [2.5, 0.52], [2.7, 0.89]], "band's_warnings": ["neb_end_point"], "other_bands'_tops_eV": ["2.34", "2.62", "1.24 (to no well)", "2.62 (unfinished)", "2.88 (unfinished)", "2.88 (unfinished)", "3.67 (unfinished)"], "proposed_paths_that_gave_no_band": 1, "moved_with_spin": false, "rise_in_the_cell's_pressure_from_start_to_top_GPa": 2.46}, "notes_on_the_results": {"doubts": ["The motion across the top is chiefly that of other atoms, so the barrier of the hopping atom's own step may differ.", "The host settled by 0.6 eV around this guest, so its cell is no longer quite the one that other guests met."]}}, {"cell": 3, "solution_energy_eV": {"r²SCAN": 1.31, "PBEsol": 1.08, "RPBE": 1.43}, "barrier_eV": {"r²SCAN": 1.4, "PBEsol": 1.05, "RPBE": 1.25}, "top_over_the_element_eV": {"r²SCAN": 2.71, "PBEsol": 2.12, "RPBE": 2.68}, "end_over_start_eV": {"r²SCAN": 1.35, "PBEsol": 0.89, "RPBE": 1.09}, "log10_of_the_hop's_rate_per_s": {"100 °C": {"r²SCAN": -6.0, "PBEsol": -1.2, "RPBE": -4.1, "spread": 4.8}, "400 °C": {"r²SCAN": 2.7, "PBEsol": 5.3, "RPBE": 3.8, "spread": 2.6}}, "in_r²SCAN": {"start's_distance_from_the_void_Å": 1.7, "at_the_start": {"neighbours": {"N": {"count": 3, "shortest_Å": 2.2, "mean_Å": 2.27}, "W": {"count": 6, "shortest_Å": 2.76, "mean_Å": 3.01}}, "charge_e": 1.1, "volume_Å³": 14.9, "moment_μB": 0.0, "atoms_near": "N -0.77 -1.92 0.75; N -0.97 1.16 -1.68; N 1.95 -0.77 -1.03; N -1.04 1.11 2.11; W 0.84 2.02 1.69; N -2.72 -0.39 -0.73; W -1.44 -2.22 -1.14; W 2.83 0.29 0.51; W -0.96 2.91 -0.69; W -2.88 0.97 0.87; W 0.93 -1.65 -2.59; N 2.42 2.38 0.36; N -1.01 -1.39 -3.03; N 0.96 3.05 -1.43; N -1.38 -1.10 3.07; N 1.23 0.24 -3.35"}, "host_atoms_displaced_over_1_Å_at_the_start": {"N": 1, "W": 2}, "rise_in_the_cell's_pressure_on_insertion_GPa": 3.76, "estimated_change_at_a_relaxed_volume_eV": {"solution_energy": -0.21, "barrier": -0.12}, "at_the_top": {"neighbours": {"N": {"count": 3, "shortest_Å": 2.24, "mean_Å": 2.36}, "W": {"count": 7, "shortest_Å": 2.91, "mean_Å": 3.14}}, "charge_e": 0.94, "volume_Å³": 17.3, "moment_μB": 0.0, "atoms_near": "N -1.06 -1.07 -1.66; N 1.30 0.73 1.82; N 0.89 0.72 -2.22; N 1.14 -2.32 0.14; W -0.40 0.28 2.87; W -1.15 0.76 -2.60; W 0.99 2.50 -1.38; W -0.51 -2.61 1.44; N 0.68 -1.47 2.57; N -2.43 -1.63 1.18; W 0.47 -2.71 -1.74; N 1.56 2.93 0.47; N -1.22 2.89 1.27; W 0.50 2.65 2.11; W -2.71 -1.98 -0.76; W 2.99 1.47 1.14; N -1.19 -3.31 -0.64"}, "moving_most_across_the_top": "the guest", "at_the_end": {"neighbours": {"N": {"count": 2, "shortest_Å": 2.27, "mean_Å": 2.42}, "W": {"count": 9, "shortest_Å": 2.78, "mean_Å": 3.12}}, "charge_e": 0.65, "volume_Å³": 17.5, "moment_μB": 0.0}, "jump_Å": 2.91, "neighbours_left_behind": 7, "other_atoms_that_moved_over_1_Å": ["W 2.6"], "band": [[0.0, 0.0], [0.1, 0.52], [0.1, 1.01], [0.1, 0.5], [0.1, 0.15], [0.1, 0.81], [0.1, 0.3], [0.2, 0.41], [1.2, 1.2], [2.1, 1.41], [2.9, 1.31]], "other_bands'_tops_eV": ["1.56 (to no well)"], "moved_with_spin": false, "rise_in_the_cell's_pressure_from_start_to_top_GPa": 0.97}}, {"cell": 3, "solution_energy_eV": {"r²SCAN": 1.34, "PBEsol": 1.22, "RPBE": 1.27}, "barrier_eV": {"r²SCAN": 1.97, "PBEsol": 2.27, "RPBE": 1.94}, "top_over_the_element_eV": {"r²SCAN": 3.31, "PBEsol": 3.5, "RPBE": 3.21}, "end_over_start_eV": {"r²SCAN": 1.74, "PBEsol": 2.02, "RPBE": 1.72}, "log10_of_the_hop's_rate_per_s": {"100 °C": {"r²SCAN": -13.8, "PBEsol": -17.8, "RPBE": -13.3, "spread": 4.5}, "400 °C": {"r²SCAN": -1.6, "PBEsol": -3.9, "RPBE": -1.4, "spread": 2.5}}, "in_r²SCAN": {"start's_distance_from_the_void_Å": 1.6, "at_the_start": {"neighbours": {"N": {"count": 1, "shortest_Å": 2.45, "mean_Å": 2.45}, "W": {"count": 7, "shortest_Å": 2.74, "mean_Å": 3.08}}, "charge_e": 0.4, "volume_Å³": 20.3, "moment_μB": 0.0, "atoms_near": "N -0.20 1.96 -1.45; N -1.53 -2.18 0.65; W 1.59 1.47 1.69; N 1.31 -0.26 2.54; W 0.52 -1.62 -2.34; W -2.34 -1.38 -1.03; W -0.39 0.70 -2.94; W -2.60 -0.63 1.67; N -2.29 0.26 -2.39; W -0.79 3.22 -0.15; N 2.08 -2.58 0.54; N 2.41 -1.62 -1.82; W -0.99 2.06 2.61; N 0.39 3.16 1.53; W 2.76 -1.39 1.83"}, "host_atoms_displaced_over_1_Å_at_the_start": {"N": 4, "W": 2}, "rise_in_the_cell's_pressure_on_insertion_GPa": 6.58, "estimated_change_at_a_relaxed_volume_eV": {"solution_energy": -0.64, "barrier": -0.45}, "at_the_top": {"neighbours": {"N": {"count": 4, "shortest_Å": 2.15, "mean_Å": 2.34}, "W": {"count": 6, "shortest_Å": 2.67, "mean_Å": 3.14}}, "charge_e": 1.03, "volume_Å³": 17.2, "moment_μB": 0.0, "atoms_near": "N -1.92 0.87 0.40; N 1.93 -0.96 0.48; N 0.67 1.19 2.02; N -0.16 -1.53 2.04; W 0.06 -0.28 -2.65; N 1.96 -0.16 -2.07; W -2.76 0.16 -1.22; W 2.44 0.17 1.95; W -0.43 0.14 3.24; N -1.87 -1.08 -2.50; W 1.38 -2.75 1.29; W 1.07 2.98 1.37; W 2.91 -1.66 -1.09; W -1.32 -3.07 1.11"}, "moving_most_across_the_top": "the guest", "at_the_end": {"neighbours": {"N": {"count": 3, "shortest_Å": 2.19, "mean_Å": 2.28}, "W": {"count": 8, "shortest_Å": 2.68, "mean_Å": 3.1}}, "charge_e": 0.83, "volume_Å³": 17.0, "moment_μB": 0.0}, "jump_Å": 2.27, "neighbours_left_behind": 6, "other_atoms_that_moved_over_1_Å": ["N 1.6"], "band": [[0.0, 0.0], [0.3, 0.14], [0.5, 0.8], [0.5, 1.28], [0.6, 1.05], [0.7, 0.98], [0.9, 1.38], [1.1, 1.77], [1.6, 2.03], [2.0, 1.89], [2.3, 1.76]], "other_bands'_tops_eV": ["2.03", "5.02 (unfinished)"], "moved_with_spin": false, "rise_in_the_cell's_pressure_from_start_to_top_GPa": 2.02}}], "run_times": ["a search for paths on the learned potential PET-MAD-S 1.6 (113 atoms): 7,198 s on 16 vCPUs (AMD EPYC).", "r²SCAN relaxations and elastic bands in our DFT code, for a guest in a void, 17 runs (113 atoms): 19 to 144 s each on one H200.", "searches for saddles and their ends with a learned potential, and not DFT, 9 runs (113 atoms): 26 to 235 s each on one shared H100.", "a search for paths on the learned potential PET-MAD-S 1.6, 6 runs (113 atoms): 1,512 to 2,966 s each on 4 vCPUs (AMD EPYC, Intel Xeon).", "searches for lower electronic states, and single points in r²SCAN, PBEsol and RPBE, in our DFT code, 7 runs (112 to 113 atoms): 27 to 82 s each on one H200.", "r²SCAN relaxations and elastic bands in our DFT code, for a guest in a void, 4 runs (112 to 113 atoms): 17 to 110 s each on one H100.", "searches for lower electronic states, and single points in r²SCAN, PBEsol and RPBE, in our DFT code, 4 runs (112 to 113 atoms): 30 to 86 s each on one H100.", "r²SCAN relaxation of an element's crystal in our DFT code (1 atoms): 19 s on 8 vCPUs (AMD EPYC).", "PBEsol relaxation of an element's crystal in our DFT code (1 atoms): 16 s on 8 vCPUs (AMD EPYC).", "RPBE relaxation of an element's crystal in our DFT code (1 atoms): 20 s on 8 vCPUs (AMD EPYC)."]}